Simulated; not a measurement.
{"formula": "LaCrO4F", "space_group": "C2/m", "property": "refractive index and optical absorption", "method": {"name": "r²SCAN by independent particles, moved to HSE06's gap, without excitons, local fields, phonons or spin–orbit coupling", "program": "dft", "known_error": "In our tests on 54 crystals with direct gaps over 1.2 eV, it missed the refractive index measured below the gap by 3% on average, while Abbe numbers were about a quarter too high, and absorption near the edge was often only half the measured."}, "notes": ["r²SCAN misplaces the f levels of La, so the transitions from or to them are unreliable.", "The chromate ion also absorbs light below this gap, by an excitation within the ion, so the gap is no edge of absorption. The onsets and the Abbe number are then too high, and the index too low.", "The onsets share the error of HSE06's gap. We have no test on chromates, and in our tests on 35 oxides of other early transition metals with wide gaps, HSE06 lay 1.0 eV above the measured edge of absorption on average.", "Coordinates of k are in the reciprocal axes of the conventional cell.", "The remaining notes are on the crystal's structure and ground state.", "In a chromate or an alkali metal's vanadate, the gap in r²SCAN can be too wide, as four were by 15 to 23% in our tests."], "values": {"refractive_index_at_long_wavelengths": 1.9, "electronic_permittivity": 3.62, "refractive_index_at_589_nm": 1.97, "refractive_index_at_589_nm_by_polarisation": {"along b": 1.9, "nearly perpendicular to the bc plane": 1.99, "at 3° from c": 2.01}, "birefringence_at_long_wavelengths": 0.099, "birefringence_at_589_nm": 0.111, "abbe_number": 19, "onset_of_direct_absorption_at_1_per_μm_eV": 4.16, "onset_above_band_gap_eV": 0.21, "onset_of_direct_absorption_at_10_per_μm_eV": 4.32, "direct_absorption_at_589_nm_per_μm": 0, "efficiency_of_an_ideal_solar_cell_0.5_μm_thick_by_direct_absorption_percent": 0.0}, "structure": {"cell": {"a": 9.656, "b": 7.538, "c": 6.864, "beta": 105.72}, "sites": [["La", "4i", 0.2074, 0, 0.1159], ["Cr", "4i", 0.3517, 0, 0.7281], ["O", "4i", 0.2624, 0, 0.4926], ["O", "4i", 0.4778, 0, 0.2511], ["O", "8j", 0.1924, 0.3269, 0.1502], ["F", "4i", 0.0183, 0, 0.8203]], "relaxed_in": "r²SCAN", "starting_structure": "a calculated one from the Alexandria database"}, "ground_state": {"method": "r²SCAN", "program": "dft", "energy_above_hull_meV_per_atom": 11, "magnetic_order": "none"}, "notes_on_the_results": {"notes": ["Every transition is moved up by 1.15 eV, which makes the least direct gap 4.12 eV, as in HSE06. The band gap in HSE06 is 3.94 eV, and without phonons nothing is absorbed between the two.", "The transition across r²SCAN's least direct gap, at a point near k = (0.02, 0, 0.28), is weak: its Kane energy 2|p|²/m is 0.07 eV, as a mean over polarisations. No transition at that point up to 3.0 eV higher has a mean Kane energy of 1 eV.", "Some polarisation reaches 1 per μm at 4.12 eV, and at 4.27 eV all of them do, a spread of 0.14 eV. The first polarisation lies along b and the last at 16° from c, 90° apart.", "Up to 11 eV, the mean ε₂, smoothed, has peaks of 5.0 at 4.8 eV, 4.1 at 6.3 eV, 4.8 at 7.9 eV and 2.6 at 9.8 eV."]}, "run_times": {"this_property": ["HSE06 single point with band energies (14 atoms, 45 k-points, bands at 6 k-points): 22 s on 16 vCPUs (AMD EPYC).", "r²SCAN single point with independent-particle optics, 2 runs (14 atoms, 75 k-points): 23 s (1 k-point for the optics, 59 empty bands) and 3.9 min (83 empty bands) on 4 vCPUs (AMD EPYC).", "Together these used 23 vCPU-minutes."]}}